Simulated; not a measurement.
{"formula": "Na3NpTi2S6", "space_group": "C2/m", "property": "magnetic ground state among collinear orders", "method": {"name": "r²SCAN", "program": "dft", "known_error": "On compounds of Ce, Yb and the actinides in our tests, it told rightly whether a magnet has a net moment or is an antiferromagnet in 29 of 41, and gave moments to 30 of 43 that have no magnetic order."}, "notes": ["The moments are spins alone, and a site's is that within a sphere whose radius is about 0.4 of its atom's shortest bond.", "A label such as S1 counts that element's sites, in the structure's order.", "The values with spin–orbit coupling rest on a further run, with no atom moved and the spins started along c. All the others leave it out. A small change in an actinide's spin doesn't show that the coupling matters little.", "The polarisation is averaged over about 0.1 eV.", "A partly filled 5f shell has several states in r²SCAN, and a calculation can end in one that is up to 0.1 eV per atom above the lowest, with another gap and another ranking of the magnetic orders.", "The moments on neptunium are the spins alone, without the orbital moment, which opposes the spin and is usually as large or larger. The real moments on neptunium, and their order, may be quite different, or they may vanish.", "Without a U, r²SCAN can turn an insulating sulfide or selenide with moments into a metal, as r²SCAN did GaV₄S₈ in our tests, though most such metals had no gap in HSE06 either.", "r²SCAN can give a metal moments that are too large, or that the real one lacks, and can choose the wrong order."], "caution": "Some of these results are doubtful; see the notes after them.", "values": {"magnetic_order": "ferromagnetic", "kind_of_order_is_decided_in_this_method": false, "net_moment_μB_per_formula_unit": 6.0, "magnetisation_T": 0.29, "site_moments_μB": {"Np": 3.39, "Ti": 0.91, "S1": -0.03, "S2": -0.04}, "spin_polarisation_at_fermi_level_percent": 100, "whole_band_gap_of_the_insulating_spin_eV": 2.43, "with_spin_orbit": {"sizes_of_spin_moments_μB": {"Np": 3.22, "Ti": 0.92}, "net_spin_moment_μB_per_formula_unit": 5.87}, "without_it_on_the_same_k_points": {"sizes_of_spin_moments_μB": {"Np": 3.39, "Ti": 0.91}, "net_spin_moment_μB_per_formula_unit": 6.0}, "list_of_orders": [{"order": "spins opposed in none of the Ti–Ti pairs at 3.74 Å, all at 6.94 Å and all of the Np–Np pairs at 6.96 Å", "energy_meV_per_magnetic_atom": -0.5}, {"order": "parallel spins", "energy_meV_per_magnetic_atom": 0}, {"order": "spins opposed in 1/4 of the Ti–Ti pairs at 3.74 Å, 3/4 at 6.94 Å and all of the Np–Np pairs at 6.96 Å", "energy_meV_per_magnetic_atom": 22}, {"order": "spins opposed in all of the Ti–Ti pairs at 3.74 Å, all at 6.94 Å and none of the Np–Np pairs at 6.96 Å", "energy_meV_per_magnetic_atom": 27}, {"order": "Np opposed to Ti (0.7 μB on Ti)", "energy_meV_per_magnetic_atom": 97}]}, "structure": {"cell": {"a": 6.504, "b": 11.298, "c": 6.957, "beta": 108.37}, "sites": [["Na", "2a", 0, 0, 0], ["Na", "4g", 0, 0.3379, 0], ["Np", "2d", 0, 0.5, 0.5], ["Ti", "4h", 0, 0.1684, 0.5], ["S", "4i", 0.215, 0, 0.7168], ["S", "8j", 0.2521, 0.3216, 0.7177]], "relaxed_in": "r²SCAN", "starting_structure": "a calculated one from the Alexandria database"}, "ground_state": {"method": "r²SCAN", "program": "dft", "energy_above_hull_meV_per_atom": 32}, "notes_on_the_results": {"notes": ["By their coarse meshes of k-points, the list's energies can be several meV off.", "The magnetic order is undecided, since the lowest states are too close to rank with confidence. One of them has opposed spins and no net moment, and the values are for another.", "No state is clearly lower than this one, of those found from 15 collinear starts. The list's distances and energies, per Np or Ti atom, are from rougher runs with fewer k-points, on the structure relaxed from parallel spins. With the full k-points, and relaxed only where that promised a gain, the best other state lies 0.1 meV per Np or Ti atom lower. That is so slight that parallel spins are shown by convention. The list leaves out further states, from +23 up.", "It is a half-metal, with its gap in the minority spin. r²SCAN puts the filled 5f levels of neptunium too high and the empty ones too low, which can close a gap, and then makes its magnetic order and spin polarisation unreliable."]}}